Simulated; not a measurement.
{"formula": "SnS2O6F2", "space_group": "P2_1/c", "property": "relaxed structure and formation energy", "method": {"name": "r²SCAN+rVV10", "program": "dft", "known_error": "On layered crystals in our tests, it missed measured formation enthalpies by 0.08 eV per atom and volumes by 1.9% on average. Its competing phases and elements may have used one too. Put on one zero, their energies agreed within 0.13 meV per atom in nine of ten, but about one magnetic run in fifty ended in another state."}, "notes": ["The values with spin–orbit coupling rest on a further run, with no atom moved. All the others leave it out.", "The hull is built from a list of measured and predicted phases of these elements, in the same method. Most of those were relaxed by a learned potential and then loosely by DFT, which in a few left the potential's cell as it was.", "A label such as S1 counts that element's sites, in the structure's order.", "Our list of phases has no other structure of this formula, so none was compared.", "The gap in r²SCAN+rVV10 is typically 20 to 30% too narrow, by our tests."], "values": {"formation_energy_eV_per_atom": -1.613, "energy_above_hull_meV_per_atom": 47, "cohesive_energy_eV_per_atom": 4.2, "band_gap_eV": 4.77, "gap_is_direct": false, "least_direct_gap_eV": 4.95, "density_g_per_cm3": 3.38, "volume_Å3_per_atom": 14.13, "magnetic_order": "none", "formation_energy_with_spin_orbit_eV_per_atom": -1.61, "band_gap_with_spin_orbit_eV": 4.71, "least_direct_gap_with_spin_orbit_eV": 4.89, "dimensions_of_bonding": 2, "is_polar": false, "nearest_neighbours_Å": {"S–O": 1.43, "S–F": 1.57, "Sn–O": 2.31}, "neighbours": {"Sn": "6 O at 2.31 to 2.70 Å", "S1 and S2": "3 O at 1.43 to 1.47 Å and 1 F at 1.57 to 1.58 Å", "O1, O2 and O3": "1 S at 1.43 to 1.45 Å and 1 Sn at 2.39 to 2.66 Å (S–O–Sn 135 to 137°)", "O4 and O6": "1 S at 1.46 to 1.47 Å and 1 Sn at 2.31 Å (S–O–Sn 124 to 140°)", "O5": "1 S at 1.43 Å and 1 Sn at 2.70 Å (S–O–Sn 161°)", "F1 and F2": "1 S at 1.57 to 1.58 Å"}, "lowest_mixture_of_other_formulas": [{"formula": "Sn(SO4)2", "space_group": "Pbca", "share_of_atoms": 0.667, "formation_energy_eV_per_atom": -1.504, "structure_is_from": "the Materials Project"}, {"formula": "SnF4", "space_group": "I4/mmm", "share_of_atoms": 0.151, "formation_energy_eV_per_atom": -2.673, "structure_is_from": "the Materials Project"}, {"formula": "SO2F2", "space_group": "P4_12_12", "share_of_atoms": 0.151, "formation_energy_eV_per_atom": -1.669, "structure_is_from": "the Materials Project"}, {"formula": "S", "share_of_atoms": 0.03}], "energy_above_that_mixture_meV_per_atom": 47}, "measured": ["Measured at an unlisted temperature: a = 5.195 Å, b = 9.709 Å, c = 13.861 Å and β = 110.12° (Adams et al., Canadian Journal of Chemistry 69, 2122, 1991; COD 1539455). The relaxed volume is 5.3% smaller. In the measured cell, the relaxed fractional coordinates put the farthest atom 0.40 Å from its measured place.", "Measured: volume 14.92 Å³/atom (diffraction)."], "structure": {"cell": {"a": 5.161, "b": 9.409, "c": 13.729, "beta": 111.14}, "sites": [["Sn", "4e", 0.011, 0.1982, 0.1669], ["S", "4e", 0.1571, 0.1855, 0.9302], ["S", "4e", 0.4556, 0.0066, 0.6885], ["O", "4e", -0.026, 0.0654, 0.9005], ["O", "4e", 0.1113, 0.2052, 0.3512], ["O", "4e", 0.2022, 0.2435, 0.033], ["O", "4e", 0.2454, 0.0886, 0.7116], ["O", "4e", 0.3236, 0.584, 0.8259], ["O", "4e", 0.461, 0.1168, 0.2421], ["F", "4e", 0.2925, 0.5617, 0.0795], ["F", "4e", 0.4531, 0.1251, 0.9425]], "relaxed_in": "r²SCAN+rVV10", "before_relaxation": {"source": "a measured one from the Crystallography Open Database", "space_group": "P2_1/c", "cell": {"a": 5.195, "b": 9.709, "c": 13.861, "beta": 110.12}, "sites": [["Sn", "4e", 0.0148, 0.1927, 0.1796], ["S", "4e", 0.1759, 0.1847, 0.9403], ["S", "4e", 0.4616, 0.0209, 0.6906], ["O", "4e", 0.0401, 0.0593, 0.9066], ["O", "4e", 0.1241, 0.2114, 0.364], ["O", "4e", 0.1607, 0.2338, 0.0357], ["O", "4e", 0.265, 0.1021, 0.718], ["O", "4e", 0.3192, 0.5923, 0.8245], ["O", "4e", 0.46, 0.1009, 0.2445], ["F", "4e", 0.2949, 0.538, 0.0845], ["F", "4e", 0.4891, 0.1514, 0.9649]]}}, "notes_on_the_results": {"notes": ["DFT reaches this structure both by itself and after a learned potential has taken the relaxation's first steps. No distortion of lower symmetry was looked for, except any that an order of spins or orbitals brings, so the crystal may be unstable against one.", "Its volume ends 5% smaller than in the measured structure from which it began. The calculation leaves out thermal and zero-point expansion.", "Through its 6 O, Sn shares corners with 6 S. Through its 3 O and 1 F, each S shares corners with 3 Sn.", "The strongest bonds, judged by their lengths, form layers, and the shortest contact between those is Sn–O at 2.66 Å.", "The formation energy is relative to grey Sn, orthorhombic S₈, O₂ molecules and F₂ molecules.", "The relaxed crystal is itself among the listed phases, one from the Materials Project, and the Materials Project or the COD lists a sample in its space group.", "No moments survive from a start with parallel spins.", "The band gap is indirect, from the zone-boundary point k = (0.5, 0, 0) to the zone-boundary point k = (0, 0.5, 0). The least direct gap lies at a point near k = (0, 0.33, 0). Here k is in the reciprocal axes of the conventional cell."]}, "run_times": {"relaxation_and_ground_state": ["The learned potential PET-MAD, first guess at the structure, which DFT may not use (44 atoms): 32 s on 4 vCPUs (AMD EPYC).", "r²SCAN+rVV10 single point, 3 runs (44 atoms): from 6 s (12 k-points) to 16 s (16 k-points, spin-polarised) on 16 vCPUs (AMD EPYC), summing to 38 s.", "r²SCAN+rVV10 relaxation, 3 runs (44 atoms): from 19 s (8 k-points, 9 steps) to 71 s (60 k-points, 2 steps) on 16 vCPUs, summing to 2.0 min.", "r²SCAN+rVV10 single point with band energies, 2 runs (44 atoms, 16 k-points): 15 s (bands at 20 k-points) and 24 s (bands at 55 k-points) on 16 vCPUs (AMD EPYC).", "r²SCAN+rVV10+SOC single point with band energies (44 atoms, 12 k-points, bands at 12 k-points): 33 s on 16 vCPUs (AMD EPYC).", "Together these used 63 vCPU-minutes."]}}